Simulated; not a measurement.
{"formula": "Cu2MnSnTe4", "space_group": "I-42m", "property": "refractive index and optical absorption", "method": {"name": "r²SCAN+rVV10 by independent particles, moved to HSE06's gap, without excitons, local fields, phonons or spin–orbit coupling", "program": "dft", "known_error": "In our test on PbTe, whose gap spin–orbit coupling nearly closes, this method falsely made it a solar cell of 28% efficiency."}, "notes": ["Spin–orbit coupling, which is left out, may change the gap and this spectrum.", "HSE06 can hold up moments and open a false gap in a compound that is really a metal, as many with one d electron or a mixed valence are.", "The onsets share the error of HSE06's gap. In our tests on 44 magnetic insulators of 3d metals, HSE06 missed the measured gap, mostly an edge of absorption, by 0.7 eV on average, and was usually too wide.", "The remaining notes are on the crystal's structure and ground state.", "The ground state's band edges weren't searched for again with spin–orbit coupling, so its gap with that may be too wide. The ground state's two gaps alone don't show whether spin–orbit coupling has inverted the bands.", "r²SCAN+rVV10 can choose the wrong magnetic order, or give one to a crystal that really has none."], "caution": "Some of these results are doubtful; see the notes after them.", "structure": {"cell": {"a": 6.143, "c": 12.247}, "sites": [["Cu", "4d", 0, 0.5, 0.25], ["Mn", "2a", 0, 0, 0], ["Sn", "2b", 0, 0, 0.5], ["Te", "8i", 0.2443, 0.2443, 0.1387]], "relaxed_in": "r²SCAN+rVV10", "starting_structure": "a calculated one from the Materials Project"}, "values": {"refractive_index_at_long_wavelengths": 3.41, "electronic_permittivity": 11.6, "refractive_index_at_589_nm": 3.11, "refractive_index_at_589_nm_by_polarisation": {"across c": 3.05, "along c": 3.21}, "birefringence_at_long_wavelengths": 0.182, "birefringence_at_589_nm": 0.293, "abbe_number": null, "onset_of_direct_absorption_at_1_per_μm_eV": 0.85, "onset_above_band_gap_eV": 0.04, "onset_of_direct_absorption_at_10_per_μm_eV": 1.33, "direct_absorption_at_589_nm_per_μm": 19, "efficiency_of_an_ideal_solar_cell_0.5_μm_thick_by_direct_absorption_percent": 25.4}, "ground_state": {"method": "r²SCAN+rVV10", "program": "dft", "energy_above_hull_meV_per_atom": 23, "magnetic_order": "antiferromagnetic"}, "notes_on_the_results": {"notes": ["Spin–orbit coupling takes much of r²SCAN+rVV10's gap, so this spectrum, which lacks it, may be far from the real one.", "Every transition is moved up by 0.54 eV, which makes the least direct gap 0.81 eV, as in HSE06. That is also its band gap.", "The transition across r²SCAN+rVV10's least direct gap is allowed: its Kane energy 2|p|²/m is 1.06 eV, as a mean over polarisations (0.49 across c and 2.2 along c). Another strong transition lies only 0.07 eV higher, and isn't counted.", "Some polarisation reaches 1 per μm at 0.81 eV, and at 0.90 eV all of them do, a spread of 0.09 eV. By axis, it is first reached at 0.87 eV across c and 0.82 eV along c.", "Up to 8 eV, the mean ε₂, smoothed, has peaks of 7.8 at 1.8 eV, 10 at 2.9 eV and 9.9 at 4.8 eV.", "Light of 589 nm lies above the direct gap, so the index there is the real part of a complex one, which we haven't tested and which can change fast with the wavelength. The mean index rises by 0.3763 from 656 to 486 nm, for an Abbe number of 5.6, which doesn't count, since the crystal absorbs at or near those wavelengths.", "Sunlight (AM1.5G) offers 54.0 mA/cm² above the band gap of 0.81 eV, of which a film 500 nm thick on a mirror, with no reflection at its front, absorbs 52.7. With only the radiative loss of a perfect absorber with that gap, a film's efficiency would be 25.4%. That is as uncertain as the absorption near the edge.", "The shift exceeds the gap that it corrects, so the strength of the absorption near the edge is uncertain. Where that absorption is strong, the index is uncertain too, even at long wavelengths. In a magnet one shift for all transitions is crude, and those within an ion's own shell, which colour many such crystals, are missing. If p, d or f levels of Te form a band edge, spin–orbit coupling mixes them, which can shrink the spread between polarisations.", "The order of its spins splits polarisations that the given structure makes alike, so the spread of the onsets is unsure, and the birefringence may owe something to that order.", "The remaining notes are on the crystal's structure and ground state.", "Calculated moments can open a gap as narrow as this crystal's in one that is really a metal, as r²SCAN's do in TaSe₂, though a real gap may also be wider."]}, "run_times": {"this_property": ["HSE06 single point with band energies, 2 runs (16 atoms, 25 k-points, spin-polarised): 2.8 min (bands at 5 k-points) and 3.3 min (bands at 4 k-points) on 16 vCPUs (AMD EPYC).", "PBEsol+U single point, 2 runs (16 atoms, 9 k-points, spin-polarised): 14 to 28 s each on 4 vCPUs (AMD EPYC).", "PBEsol+U search for the lowest filling of the orbitals (16 atoms, 9 k-points, spin-polarised, light settings): 24 s on 4 vCPUs (AMD EPYC).", "HSE06 single point with band energies (16 atoms, 25 k-points, bands at 4 k-points, spin-polarised): 6.8 min on 32 vCPUs (AMD EPYC).", "r²SCAN+rVV10 single point with independent-particle optics, 2 runs (16 atoms, 256 k-points, spin-polarised): 2.8 min (1 k-point for the optics, 31 empty bands) and 85 min (92 empty bands) on 16 vCPUs (AMD EPYC).", "Together these used 29 vCPU-hours."]}}